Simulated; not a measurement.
{"formula": "Ru3Al2Ge", "space_group": "Cmmm", "property": "Bader charges", "method": {"name": "r²SCAN, with Bader's analysis of the density", "program": "our DFT code", "known_error": "In our tests on over 100 crystals, our DFT code's and VASP's mean charges of an element differed by 0.01 e in the median, and by about 0.3 e at most, in perchlorates, where our DFT code's match a calculation with all the electrons."}, "notes": ["Sites are numbered by element in the order of the structure's list, and are given only where an element's atoms differ by 0.05 e or more.", "A Bader charge is not an oxidation state: in a salt it's usually smaller, and in an alloy it also counts how the atoms share the space.", "Our own script averages the atoms' charges, and gives any maximum of the density on a bond between two like atoms of a non-metal or metalloid to those atoms.", "Electrons between the atoms, as in an electride, count as an atom's unless the density has a maximum there."], "structure": {"cell": {"a": 4.216, "b": 12.645, "c": 2.99}, "sites": [["Ru", "2a", 0, 0, 0], ["Ru", "4i", 0, 0.3376, 0], ["Al", "4j", 0, 0.171, 0.5], ["Ge", "2c", 0.5, 0, 0.5]], "relaxed_in": "r²SCAN", "starting_structure": "a calculated one from the Alexandria database"}, "values": {"mean_charges_e": {"Ru": -1.5, "Al": 2.09, "Ge": 0.32}, "charges_of_unlike_sites_e": {"Ru1": -1.1, "Ru2": -1.7}, "mean_basin_volumes_Å3": {"Ru": 19.3, "Al": 4.9, "Ge": 12.0}}, "ground_state": {"method": "r²SCAN", "program": "our DFT code", "energy_above_hull_meV_per_atom": 0, "magnetic_order": "none"}, "run_times": {"this_property": ["Our DFT code, r²SCAN single point with Bader charges (6 atoms, 1,080 k-points): 21 s on 4 vCPUs (AMD EPYC)."]}}